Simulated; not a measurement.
{"material": "amorphous Ge₄₄Si₂₂Se₃₄", "family": "infrared chalcogenide glasses", "design": {"base": "Ge", "second": "Se", "second_percent": 34, "third": "Si", "third_percent": 22, "fourth": null, "fourth_percent": 0}, "nominal_atomic_percent": {"Ge": 44.0, "Se": 34.0, "Si": 22.0}, "method": "One cell of this glass, which learned potentials quenched from the melt and DFT then relaxed. One cell's values scatter about the glass's. The melts were cooled under a load, which was chosen to bring six trial glasses near their measured densities. So fast a quench leaves more disorder than a real glass has, and the composition may really crystallise or unmix. VASP then calculated the cells in r²SCAN+rVV10 at one k-point, without spin. A cell counts as relaxed if no force is over 0.15 eV/Å. A learned potential proposes how the ions follow a strain or a field, and directions in which it slides are pinned. That can leave one cell's modulus a fifth too high. The moduli are Voigt's averages, an upper bound. Neighbours are counted within 0.4 Å of the sum of their covalent radii but not across four-membered rings, and their means are over the atoms. The mean bond length averages each kind of bond's median. The formation energy is from the elements' crystals and molecules, whose runs had their own cutoff and k-meshes, with no correction. The electrons' responses are plain r²SCAN's. The spectrum is of independent electrons on a finer mesh, with the empty bands raised by HSE06's shift. Tauc's line is fitted where α is 100,000 to 400,000 per cm. The index is at 1550 nm, from that spectrum alone. The index leaves out the defects' absorption, below the Tauc gap or under 0.25 eV in r²SCAN. A nearly gapless cell's index can be a fifth from the others'.", "check_against_measurements": {"summary": "Against measurements on chalcogenide films and glasses, this method's mean error, and its root-mean-square error in a change, were: density 3% low and 4% (32 cases, and 1 with no value); Young's modulus 14% low and 20% (32 cases); index 7% high and 11% (18 cases); dielectric constant κ 4% high and 24% (8 cases, and 2 with no value); Tauc gap 22% low and 29% (27 cases). Over amorphous materials of all sorts, they were 1% high and 2% for 50 bond lengths, and 1% high and 13% for 53 coordination numbers. Between like materials the Tauc gap did no better than predicting no change. There were too few cases to judge dielectric constant κ. No formation energy or thermal conductivity was compared.", "properties": {"density": {"bar": "met", "least_change_taken_as_resolved": "10%"}, "Young's modulus": {"bar": "missed, with an error in a change of 20%, against a bar of 13% and 44% for predicting no change", "least_change_taken_as_resolved": "22%"}, "refractive index": {"bar": "missed, with an error in a change of 11%, against a bar of 3.5% and 22% for predicting no change", "least_change_taken_as_resolved": "13%"}, "mean bond length": {"bar": "missed, with an error in a change of 2.7% among films, against a bar of 2% and 22% for predicting no change", "least_change_taken_as_resolved": "4%"}, "mean coordination number": {"bar": "missed, with an error in a change of 13% (15% among films), against a bar of 10% and 69% for predicting no change", "least_change_taken_as_resolved": "17%"}}, "failed": {"Tauc gap, between like materials": "an error in a change of 29%, against a bar of 9% and 24% for predicting no change"}}, "atoms_in_the_cell": {"Ge": 44, "Se": 34, "Si": 22}, "density_g_per_cm3": 4.411, "youngs_modulus_gpa": 50.705, "mean_coordination": 3.3, "mean_bond_length_angstrom": 2.434, "formation_energy_ev_per_atom": -0.029, "bulk_modulus_gpa": 34.867, "shear_modulus_gpa": 20.159, "failures": [], "structure_from_the_learned_potential": {"cubic_cell_side_angstrom": 13.483, "positions_angstrom": {"Ge": [[6.608, 0.21, 6.397], [5.845, 3.932, 5.331], [8.423, 11.981, 11.765], [5.394, 1.598, 4.8], [10.336, 10.45, 3.34], [5.831, 9.962, 6.892], [8.609, 1.669, 6.128], [10.232, 1.909, 7.882], [8.613, 3.543, 2.639], [11.888, 5.046, 0.36], [12.999, 5.058, 8.135], [1.837, 2.847, 13.065], [12.574, 4.242, 10.396], [3.876, 4.936, 4.35], [5.796, 8.393, 2.643], [1.507, 12.163, 11.169], [9.51, 5.474, 6.56], [6.88, 8.614, 8.813], [2.55, 6.091, 1.215], [4.123, 7.887, 0.487], [2.8, 12.621, 3.927], [9.362, 6.339, 10.539], [7.221, 11.518, 5.515], [0.628, 6.038, 11.394], [9.482, 8.458, 0.33], [9.708, 11.665, 5.422], [8.252, 3.891, 5.123], [12.478, 1.052, 4.071], [7.91, 7.733, 12.045], [2.067, 4.822, 7.74], [6.06, 6.043, 8.418], [1.91, 3.518, 5.181], [4.877, 5.585, 10.546], [6.006, 0.653, 2.577], [0.604, 8.442, 12.279], [10.561, 4.494, 11.777], [5.696, 6.668, 12.573], [6.138, 4.879, 0.682], [2.811, 10.76, 9.297], [10.326, 10.544, 12.668], [11.498, 11.248, 7.15], [8.415, 9.09, 2.439], [6.291, 2.074, 9.209], [0.139, 12.261, 3.647]], "Se": [[13.482, 1.14, 6.377], [11.114, 4.026, 2.563], [13.138, 10.684, 5.397], [3.708, 0.329, 1.703], [0.098, 1.276, 12.764], [13.416, 6.303, 4.273], [3.101, 1.239, 5.374], [0.952, 2.82, 2.876], [2.741, 11.293, 13.099], [9.714, 0.427, 4.377], [12.243, 0.135, 9.951], [7.182, 9.855, 11.052], [5.186, 3.672, 7.638], [6.306, 12.755, 12.608], [9.03, 8.973, 7.693], [4.968, 10.66, 2.366], [3.623, 10.859, 6.969], [2.544, 8.775, 3.923], [8.819, 12.886, 9.568], [9.424, 1.039, 13.478], [11.121, 10.071, 10.467], [11.364, 3.865, 6.665], [3.837, 8.819, 10.302], [1.986, 1.572, 9.47], [5.809, 8.002, 5.348], [5.339, 0.068, 8.412], [8.517, 11.537, 1.852], [2.695, 7.157, 7.249], [0.632, 9.903, 8.69], [11.977, 11.953, 0.14], [12.313, 7.348, 7.947], [9.889, 7.109, 4.742], [8.021, 4.737, 9.371], [7.871, 5.788, 2.005]], "Si": [[5.219, 3.214, 11.008], [1.2, 7.399, 2.683], [12.486, 10.766, 2.053], [13.388, 10.225, 10.834], [2.909, 3.046, 10.952], [7.109, 1.026, 0.376], [4.123, 4.474, 2.035], [13.478, 1.933, 10.56], [2.89, 9.153, 12.365], [0.827, 4.943, 13.471], [8.905, 2.691, 11.892], [2.525, 5.215, 10.17], [11.355, 6.279, 3.265], [10.109, 7.087, 8.335], [11.421, 7.276, 1.14], [8.655, 1.716, 9.731], [6.722, 3.038, 12.774], [2.859, 2.508, 1.683], [3.627, 7.175, 5.189], [11.876, 0.157, 7.66], [6.644, 11.89, 3.198], [13.311, 8.647, 1.173]]}}, "structure_relaxed_by_dft": {"cubic_cell_side_angstrom": 13.474, "positions_angstrom": {"Ge": [[6.603, 0.215, 6.328], [5.807, 3.902, 5.298], [8.382, 11.826, 11.719], [5.37, 1.584, 4.726], [10.346, 10.398, 3.405], [5.767, 9.965, 6.752], [8.606, 1.646, 6.09], [10.218, 1.855, 7.854], [8.619, 3.529, 2.645], [11.877, 4.996, 0.414], [13.029, 5.126, 8.104], [1.88, 2.864, 13.049], [12.601, 4.302, 10.371], [3.791, 4.912, 4.335], [5.891, 8.421, 2.537], [1.298, 12.321, 11.309], [9.51, 5.413, 6.626], [6.745, 8.566, 8.676], [2.534, 6.096, 1.274], [4.105, 7.849, 0.417], [2.8, 12.519, 3.929], [9.354, 6.304, 10.513], [7.242, 11.507, 5.46], [0.639, 6.071, 11.461], [9.503, 8.455, 0.338], [9.729, 11.644, 5.467], [8.234, 3.881, 5.117], [12.475, 1.074, 4.236], [7.956, 7.73, 12.017], [2.137, 4.865, 7.783], [6.08, 5.977, 8.388], [1.812, 3.457, 5.117], [4.896, 5.61, 10.527], [6.032, 0.644, 2.539], [0.597, 8.448, 12.33], [10.588, 4.49, 11.767], [5.765, 6.68, 12.538], [6.144, 4.876, 0.651], [2.821, 11.035, 9.253], [10.319, 10.535, 12.703], [11.508, 11.149, 7.194], [8.419, 9.085, 2.424], [6.306, 2.042, 9.201], [0.126, 12.299, 3.701]], "Se": [[0.095, 0.91, 6.532], [11.105, 4.019, 2.65], [13.178, 10.645, 5.428], [3.748, 0.327, 1.653], [0.046, 1.362, 12.769], [13.401, 6.299, 4.27], [3.089, 1.184, 5.331], [0.966, 2.758, 2.813], [2.505, 11.317, 13.245], [9.767, 0.397, 4.329], [12.191, 0.154, 10.035], [7.116, 9.8, 10.992], [5.172, 3.638, 7.626], [6.324, 12.741, 12.582], [8.92, 8.941, 7.618], [5.038, 10.637, 2.191], [3.581, 10.88, 6.815], [2.536, 8.815, 3.95], [8.83, 12.795, 9.555], [9.435, 1.114, 0.039], [11.118, 9.866, 10.542], [11.411, 3.839, 6.677], [3.706, 8.935, 10.357], [1.966, 1.654, 9.393], [5.859, 7.948, 5.146], [5.335, 0.05, 8.352], [8.589, 11.547, 1.858], [2.96, 7.176, 7.308], [0.666, 9.953, 8.737], [11.876, 11.989, 0.25], [12.27, 7.418, 7.929], [9.851, 7.111, 4.787], [8.039, 4.66, 9.352], [7.915, 5.764, 1.947]], "Si": [[5.202, 3.217, 10.975], [1.192, 7.445, 2.714], [12.476, 10.759, 2.115], [13.365, 10.269, 10.87], [2.876, 3.12, 10.912], [7.126, 1.027, 0.354], [4.149, 4.463, 2.019], [13.465, 1.978, 10.532], [2.849, 9.252, 12.415], [0.823, 4.933, 0.036], [8.886, 2.713, 11.869], [2.534, 5.341, 10.184], [11.317, 6.287, 3.307], [10.071, 7.111, 8.331], [11.43, 7.253, 1.154], [8.669, 1.643, 9.737], [6.692, 3.024, 12.747], [2.917, 2.497, 1.664], [3.638, 7.181, 5.144], [11.842, 0.088, 7.732], [6.673, 11.873, 3.139], [13.286, 8.667, 1.204]]}}, "run_times": ["melt and quench on a learned NEP in LAMMPS, and an anneal on PET-MAD-S 1.6, 6 runs (100 atoms): 784 to 1,243 s each on 4 vCPUs (AMD EPYC, Intel Xeon).", "r²SCAN+rVV10 relaxation in VASP, 6 runs (100 atoms): 334 to 935 s each on 16 vCPUs (AMD EPYC, Intel Xeon).", "r²SCAN response to a field in VASP, 4 runs (100 atoms): 1,103 to 1,604 s each on 16 vCPUs (AMD EPYC, Intel Xeon).", "r²SCAN+rVV10 force constants in VASP, 4 runs (100 atoms): 393 to 729 s each on 16 vCPUs (AMD EPYC).", "r²SCAN+rVV10 elastic constants in VASP, 6 runs (100 atoms): 607 to 895 s each on 16 vCPUs (AMD EPYC).", "HSE06 levels in VASP, 4 runs (100 atoms): 109 to 191 s each on 16 vCPUs (AMD EPYC).", "r²SCAN optical spectrum in VASP, 4 runs (100 atoms): 311 to 682 s each on 16 vCPUs (AMD EPYC, Intel Xeon)."]}